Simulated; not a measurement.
{"formula": "C22H34Co2N2O20", "space_group": "P-1", "property": "surface energy and band edges", "of": {"face": "(1 0 -1)", "terminations": ["H, with CO at 0.14 Å and O at 0.30 Å beneath it as cut", "CoO2, with H at 0.40 Å beneath it as cut"]}, "method": {"name": "r²SCAN+rVV10 on a slab, with HSE06 for the band edges that are marked so", "program": "dft", "known_error": "Magnets with a gap are untested, and on ten faces of other crystals ionisation energies were on average 0.8 eV too low in r²SCAN and 0.4 eV off in HSE06, and up to 1.7 and 1.1 too low."}, "notes": ["The slab was started in the crystal's magnetic order, and no other was tried at the face.", "The band edges are the crystal's own, and leave out the face's states in the gap, which either side may hold.", "Layers, chains or molecules can stay where the learned potential left them, with forces under the limit, so the outer atoms' moves are unsure.", "The moments are sizes, for each element's outermost atoms, however deep those lie. Each is within a sphere whose radius is about 0.4 of its atom's shortest bond, so a change in that bond at the face changes the value by that alone.", "The cut breaks 1.8 Co–O (2.03 to 2.11 Å) and 0.9 C–O (1.27 Å) bonds per nm², besides 2.7 H···O (1.66 to 1.69 Å) hydrogen bonds, for the two new faces together.", "The slab's two sides differ, so its energy and stress are their means, and any pair of numbers is in the order of the terminations.", "The slab's atoms weren't shaken in DFT, so any distortion that orders the orbitals at the face may have been missed. In our tests with a U on six faces whose ions have a choice of orbitals, shaking lowered two surface energies, by 12 and 23%.", "The slab is bare and stoichiometric. A learned potential (PET-OMat) chose its cut and starting positions, from which r²SCAN+rVV10 relaxed it, with its middle held. A reconstruction may have been missed.", "The remaining notes are on the crystal's structure and ground state.", "Without a U, the gap in r²SCAN+rVV10 of a compound with moments on an open d shell can be several times too narrow.", "r²SCAN+rVV10 can choose the wrong magnetic order, or give one to a crystal that really has none."], "caution": "The crystal's structure or ground state is in some doubt; see the notes after the results.", "values": {"mean_surface_energy_J_per_m2": 0.54, "ionisation_energy_eV": [4.87, 5.24], "electron_affinity_eV": [3.18, 3.55], "ionisation_energy_hse06_eV": [6.39, 6.74], "electron_affinity_hse06_eV": [2.6, 2.95], "empty_surface_states_below_conduction_bottom_eV": 0.74, "mean_tensile_surface_stress_averaged_over_directions_N_per_m": 0.1, "outer_atoms_move_out_from_slab_middle_A": [{"H": 0.17}, {"O": {"least": -0.01, "greatest": 0.19}, "Co": -0.26}], "moment_within_spheres_of_topmost_atoms_μB": [{"Co": 2.6}, {"Co": 2.44}], "their_moment_within_spheres_in_the_crystal_μB": [{"Co": 2.61}, {"Co": 2.57}]}, "structure": {"cell": {"a": 6.998, "b": 10.378, "c": 10.466, "alpha": 111.11, "beta": 102.1, "gamma": 89.98}, "sites": [["N", "2i", 0.0184, 0.1439, 0.5186], ["H", "2i", 0.0413, 0.7739, 0.506], ["H", "2i", 0.0893, 0.9916, 0.6898], ["H", "2i", 0.0864, 0.3338, 0.8249], ["H", "2i", 0.1343, 0.8269, 0.3207], ["H", "2i", 0.1559, 0.1791, 0.5886], ["H", "2i", 0.1573, 0.0761, 0.349], ["H", "2i", 0.1616, 0.2959, 0.3073], ["H", "2i", 0.2636, 0.9329, 0.493], ["H", "2i", 0.2649, 0.8332, 0.9059], ["H", "2i", 0.2675, 0.681, 0.6481], ["H", "2i", 0.2917, 0.334, 0.4647], ["H", "2i", 0.3188, 0.977, 0.899], ["H", "2i", 0.3245, 0.6509, 0.4972], ["H", "2i", 0.3291, 0.4446, 0.2653], ["H", "2i", 0.4107, 0.7252, 0.0619], ["H", "2i", 0.4278, 0.9748, 0.1335], ["H", "2i", 0.4378, 0.0901, 0.7691], ["Co", "1a", 0, 0, 0], ["Co", "1g", 0, 0.5, 0.5], ["C", "2i", 0.0493, 0.0341, 0.388], ["C", "2i", 0.1215, 0.9086, 0.4184], ["C", "2i", 0.1197, 0.2358, 0.0307], ["C", "2i", 0.1671, 0.4073, 0.9241], ["C", "2i", 0.1978, 0.3737, 0.0435], ["C", "2i", 0.2081, 0.5656, 0.7992], ["C", "2i", 0.2402, 0.5345, 0.9305], ["C", "2i", 0.3017, 0.4694, 0.1715], ["C", "2i", 0.347, 0.6285, 0.058], ["C", "2i", 0.3774, 0.5969, 0.1791], ["C", "2i", 0.4938, 0.3081, 0.6855], ["O", "2i", 0.0245, 0.1521, 0.913], ["O", "2i", 0.1078, 0.4756, 0.6884], ["O", "2i", 0.148, 0.1988, 0.1363], ["O", "2i", 0.163, 0.3419, 0.4078], ["O", "2i", 0.2155, 0.66, 0.5458], ["O", "2i", 0.2598, 0.9348, 0.9551], ["O", "2i", 0.2844, 0.679, 0.8056], ["O", "2i", 0.3889, 0.2104, 0.688], ["O", "2i", 0.4495, 0.0089, 0.7965], ["O", "2i", 0.4924, 0.3337, 0.5761]], "relaxed_in": "r²SCAN+rVV10", "starting_structure": "a measured one from the Crystallography Open Database", "slab": {"atoms": 240, "thickness_A": 18.7, "surface_cell": {"a": 10.38, "b": 11.31, "gamma": 109.5}}}, "ground_state": {"method": "r²SCAN+rVV10", "program": "dft", "energy_above_hull_meV_per_atom": 109, "magnetic_order": "ferromagnetic", "kind_of_order_is_decided_in_this_method": false}, "notes_on_the_results": {"notes": ["The remaining notes are on the crystal's structure and ground state.", "The magnetic order is undecided, since the lowest states are too close to rank with confidence."]}, "run_times": {"this_property": ["The learned potential PET-OMat, first guess at the structure, which DFT may not use (80 atoms): 53 s on 4 vCPUs (AMD EPYC).", "The learned potential PET-OMat, screening and relaxations of candidate slabs, 8 runs: from 8 s (at most 96 atoms) to 21 min (at most 200 atoms, 8 faces) on 16 vCPUs, summing to 54 min.", "r²SCAN+rVV10 relaxation in a fixed cell, 8 runs (spin-polarised, cell with vacuum): from 3.0 min (160 atoms, 4 k-points, 13 steps) to 12 min (160 atoms, 18 k-points, 14 steps) on 16 vCPUs, summing to 47 min.", "r²SCAN+rVV10 relaxation in a fixed cell (240 atoms, 18 k-points, spin-polarised, cell with vacuum, 13 steps): 23 min on 32 vCPUs (Intel Xeon).", "r²SCAN+rVV10 single point, 25 runs (spin-polarised): from 18 s (80 atoms, 20 k-points) to 44 min (240 atoms, 30 k-points, cell with vacuum) on 16 vCPUs, summing to 3.2 h.", "r²SCAN+rVV10 single point (240 atoms, 30 k-points, spin-polarised, cell with vacuum): 25 min on 32 vCPUs (Intel Xeon).", "r²SCAN+rVV10 single point with band energies, 5 runs (spin-polarised): from 12 s (80 atoms, 12 k-points, bands at 1 k-point) to 39 min (240 atoms, 32 k-points, bands at 17 k-points, cell with vacuum) on 16 vCPUs, summing to 53 min.", "HSE06 single point with band energies (80 atoms, 12 k-points, bands at 2 k-points, spin-polarised): 1.7 min on 32 vCPUs (Intel Xeon).", "HSE06 single point, 3 runs (160 atoms, 4 k-points, spin-polarised, cell with vacuum): 7.7 to 21 min each on 16 vCPUs, summing to 38 min.", "HSE06 single point (160 atoms, 6 k-points, spin-polarised, cell with vacuum): 15 min on 32 vCPUs (Intel Xeon).", "Together these used 138 vCPU-hours.", "These runs were for 7 cuts of its faces together."]}}